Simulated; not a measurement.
{"series": "Ions by the loss of Me from SiMeₙCl, in the gas", "what_changes": "the number of Me ligands, n", "about": "These values are gathered from the members' own records, and the series may have further members that aren't given here. A pair of members is compared in the methods that have both. The methods disagree on it if two put it in opposite orders, each by more than any stated margin, and it's otherwise too close to tell if one is within that margin. Signs are counted likewise. A percentage is null where the mean size is within the margin. Agreement between methods doesn't show that they're right.", "quantities": [{"quantity": "the threshold at 0 K of dissociative attachment, with the electron on what is lost, in eV", "methods_and_checks": ["A threshold is the least energy that an electron has to bring for the parts at rest, with no barrier or resonance calculated, and a negative one means that the step gives out energy. Single points in PySCF, in a triple-zeta basis with diffuse functions (quadruple zeta for CCSD(T)), on ωB97X-D3(BJ) structures, with a shared spin–orbit shift and, unless the value is vertical, zero-point energy. A member may never have been made. Each ion has the lowest form that any start reached. Other isomers weren't searched for, and may lie lower. Thresholds of attachment aren't checked against measurements."], "members": [{"member": "e⁻ + SiMeCl → SiCl + CH3⁻", "ωB97M-V": 3.15, "PBE0-D3(BJ)": 3.11, "r²SCAN-D4": 3.02, "B2GP-PLYP-D3(BJ)": 3.09, "CCSD(T)": 3.05}, {"member": "e⁻ + SiMe2Cl → SiMeCl + CH3⁻", "ωB97M-V": 2.23, "PBE0-D3(BJ)": 2.61, "r²SCAN-D4": 2.64, "B2GP-PLYP-D3(BJ)": 2.45, "CCSD(T)": 2.3}, {"member": "e⁻ + SiMe3Cl → SiMe2Cl + CH3⁻", "ωB97M-V": 3.98, "PBE0-D3(BJ)": 3.88, "r²SCAN-D4": 3.77, "B2GP-PLYP-D3(BJ)": 3.91, "CCSD(T)": 3.91}], "agreement": {"margin": 0.05, "all methods": {"on_each_member's_sign": {"agree": 3, "disagree": 0}, "on_each_pair's_order": {"agree": 3, "disagree": 0}}, "PBE0-D3(BJ) against ωB97M-V": {"on_each_member's_sign": {"agree": 3, "disagree": 0}, "on_each_pair's_order": {"agree": 3, "disagree": 0}, "mean_difference": 0.08, "mean_absolute_difference_as_percent_of_the_mean_size": 5.6, "mean_absolute_difference_in_changes_between_members_as_percent_of_their_mean_size": 27.4}, "r²SCAN-D4 against ωB97M-V": {"on_each_member's_sign": {"agree": 3, "disagree": 0}, "on_each_pair's_order": {"agree": 3, "disagree": 0}, "mean_difference": 0.0233, "mean_absolute_difference_as_percent_of_the_mean_size": 8.0, "mean_absolute_difference_in_changes_between_members_as_percent_of_their_mean_size": 35.4}, "B2GP-PLYP-D3(BJ) against ωB97M-V": {"on_each_member's_sign": {"agree": 3, "disagree": 0}, "on_each_pair's_order": {"agree": 3, "disagree": 0}, "mean_difference": 0.03, "mean_absolute_difference_as_percent_of_the_mean_size": 3.7, "mean_absolute_difference_in_changes_between_members_as_percent_of_their_mean_size": 16.6}, "CCSD(T) against ωB97M-V": {"on_each_member's_sign": {"agree": 3, "disagree": 0}, "on_each_pair's_order": {"agree": 3, "disagree": 0}, "mean_difference": -0.0333, "mean_absolute_difference_as_percent_of_the_mean_size": 2.6, "mean_absolute_difference_in_changes_between_members_as_percent_of_their_mean_size": 9.7}}}, {"quantity": "the threshold at 0 K of dissociative ionisation, in eV", "methods_and_checks": ["A threshold is the least energy that an electron has to bring for the parts at rest, with no barrier or resonance calculated, and a negative one means that the step gives out energy. Single points in PySCF, in a triple-zeta basis with diffuse functions (quadruple zeta for CCSD(T)), on ωB97X-D3(BJ) structures, with a shared spin–orbit shift and, unless the value is vertical, zero-point energy. A member may never have been made. Each ion has the lowest form that any start reached. Other isomers weren't searched for, and may lie lower. The check that follows covers only the members that are marked as within it. On 16 measured thresholds of dissociative ionisation (of halomethanes, three hydrides and three carbonyls), ωB97M-V is off by a mean of 0.25 eV (2.1%), which passes the limit of 3% that was set beforehand, as do its trends."], "members": [{"member": "e⁻ + SiMeCl → SiCl⁺ + CH3 + 2 e⁻", "ωB97M-V": 10.32, "PBE0-D3(BJ)": 10.49, "r²SCAN-D4": 10.37, "B2GP-PLYP-D3(BJ)": 10.32, "CCSD(T)": 10.41}, {"member": "e⁻ + SiMe2Cl → SiMeCl⁺ + CH3 + 2 e⁻", "ωB97M-V": 10.85, "PBE0-D3(BJ)": 10.94, "r²SCAN-D4": 10.8, "B2GP-PLYP-D3(BJ)": 10.86, "CCSD(T)": 10.98}, {"member": "e⁻ + SiMe3Cl → SiMe2Cl⁺ + CH3 + 2 e⁻", "ωB97M-V": 10.6, "PBE0-D3(BJ)": 10.57, "r²SCAN-D4": 10.44, "B2GP-PLYP-D3(BJ)": 10.54, "CCSD(T)": 10.7}], "agreement": {"margin": 0.05, "all methods": {"on_each_member's_sign": {"agree": 3, "disagree": 0}, "on_each_pair's_order": {"agree": 3, "disagree": 0}}, "PBE0-D3(BJ) against ωB97M-V": {"on_each_member's_sign": {"agree": 3, "disagree": 0}, "on_each_pair's_order": {"agree": 3, "disagree": 0}, "mean_difference": 0.0767, "mean_absolute_difference_as_percent_of_the_mean_size": 0.9, "mean_absolute_difference_in_changes_between_members_as_percent_of_their_mean_size": 37.7}, "r²SCAN-D4 against ωB97M-V": {"on_each_member's_sign": {"agree": 3, "disagree": 0}, "on_each_pair's_order": {"agree": 3, "disagree": 0}, "mean_difference": -0.0533, "mean_absolute_difference_as_percent_of_the_mean_size": 0.8, "mean_absolute_difference_in_changes_between_members_as_percent_of_their_mean_size": 39.6}, "B2GP-PLYP-D3(BJ) against ωB97M-V": {"on_each_member's_sign": {"agree": 3, "disagree": 0}, "on_each_pair's_order": {"agree": 3, "disagree": 0}, "mean_difference": -0.0167, "mean_absolute_difference_as_percent_of_the_mean_size": 0.2, "mean_absolute_difference_in_changes_between_members_as_percent_of_their_mean_size": 13.2}, "CCSD(T) against ωB97M-V": {"on_each_member's_sign": {"agree": 3, "disagree": 0}, "on_each_pair's_order": {"agree": 3, "disagree": 0}, "mean_difference": 0.107, "mean_absolute_difference_as_percent_of_the_mean_size": 1.0, "mean_absolute_difference_in_changes_between_members_as_percent_of_their_mean_size": 7.5}}}, {"quantity": "the threshold at 0 K of dissociative attachment, with the electron on what remains, in eV", "methods_and_checks": ["A threshold is the least energy that an electron has to bring for the parts at rest, with no barrier or resonance calculated, and a negative one means that the step gives out energy. Single points in PySCF, in a triple-zeta basis with diffuse functions (quadruple zeta for CCSD(T)), on ωB97X-D3(BJ) structures, with a shared spin–orbit shift and, unless the value is vertical, zero-point energy. A member may never have been made. Each ion has the lowest form that any start reached. Other isomers weren't searched for, and may lie lower. Thresholds of attachment aren't checked against measurements."], "members": [{"member": "e⁻ + SiMeCl → SiCl⁻ + CH3", "ωB97M-V": 2.09, "PBE0-D3(BJ)": 1.74, "r²SCAN-D4": 1.52, "B2GP-PLYP-D3(BJ)": 1.88, "CCSD(T)": 1.88}, {"member": "e⁻ + SiMe2Cl → SiMeCl⁻ + CH3", "ωB97M-V": 1.56, "PBE0-D3(BJ)": 1.6, "r²SCAN-D4": 1.49, "B2GP-PLYP-D3(BJ)": 1.59, "CCSD(T)": 1.53}, {"member": "e⁻ + SiMe3Cl → SiMe2Cl⁻ + CH3", "ωB97M-V": 2.44, "PBE0-D3(BJ)": 2.44, "r²SCAN-D4": 2.33, "B2GP-PLYP-D3(BJ)": 2.43, "CCSD(T)": 2.4}], "agreement": {"margin": 0.05, "all methods": {"on_each_member's_sign": {"agree": 3, "disagree": 0}, "on_each_pair's_order": {"agree": 2, "disagree": 0, "too_close_to_tell": 1}}, "PBE0-D3(BJ) against ωB97M-V": {"on_each_member's_sign": {"agree": 3, "disagree": 0}, "on_each_pair's_order": {"agree": 3, "disagree": 0}, "mean_difference": -0.103, "mean_absolute_difference_as_percent_of_the_mean_size": 6.4, "mean_absolute_difference_in_changes_between_members_as_percent_of_their_mean_size": 44.3}, "r²SCAN-D4 against ωB97M-V": {"on_each_member's_sign": {"agree": 3, "disagree": 0}, "on_each_pair's_order": {"agree": 2, "disagree": 0, "too_close_to_tell": 1}, "mean_difference": -0.25, "mean_absolute_difference_as_percent_of_the_mean_size": 12.3, "mean_absolute_difference_in_changes_between_members_as_percent_of_their_mean_size": 56.8}, "B2GP-PLYP-D3(BJ) against ωB97M-V": {"on_each_member's_sign": {"agree": 3, "disagree": 0}, "on_each_pair's_order": {"agree": 3, "disagree": 0}, "mean_difference": -0.0633, "mean_absolute_difference_as_percent_of_the_mean_size": 4.1, "mean_absolute_difference_in_changes_between_members_as_percent_of_their_mean_size": 27.3}, "CCSD(T) against ωB97M-V": {"on_each_member's_sign": {"agree": 3, "disagree": 0}, "on_each_pair's_order": {"agree": 3, "disagree": 0}, "mean_difference": -0.0933, "mean_absolute_difference_as_percent_of_the_mean_size": 4.6, "mean_absolute_difference_in_changes_between_members_as_percent_of_their_mean_size": 20.5}}}]}